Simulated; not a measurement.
{"formula": "Ag4HgCl8", "space_group": "P-1", "property": "orbital make-up of the electronic states", "method": {"name": "r²SCAN+rVV10, with Löwdin's projections of the states", "program": "our DFT code", "known_error": "In our tests on 61 crystals, our DFT code and VASP agreed within 0.05 eV on a centre and 1 point on a share nine times in ten, but another choice of orbitals often changes a share by 10 to 60% of itself, and typically moves a centre by 0.1 eV, or by 0.3 for an early metal's d and 0.7 for a metal's p."}, "notes": ["Our DFT code projects the states on free atoms' orbitals, made orthogonal by Löwdin's method, and our own script averages over energy, so counts and shares are approximate.", "A shell's centre is the mean energy of the middle 80% of its filled states, over all its element's atoms, and its marks are the means around their 10% and 90% points. Its count includes its share of the bonds, so a formally empty shell has one too.", "Energies are from the Fermi level, and states are counted down to −12 eV, or −17 for Hg 5d and Cl 3p. A shell may have gaps between its marks, so its centre is a mean and needn't be a level. Weight in a distant band can pull a mark far out, and the centre too.", "Densities of states are of both spins, and are converged to about 5%, except beside narrow peaks and in dips. Those at the Fermi level are averaged over about 0.1 eV, so beside a steep edge they take in its tail.", "The rest of the states lies in shells that aren't named, such as most elements' outer s, or in no orbital, as between the atoms. Most metals' empty p shells aren't projected on, so their neighbours' counts and shares take in part of that weight.", "These states are calculated without spin–orbit coupling, which would split Hg 5d.", "The remaining notes are on the crystal's structure and ground state.", "Without a U, r²SCAN+rVV10 can turn an insulating oxide or halide with moments into a metal.", "r²SCAN+rVV10 can give a metal moments that are too large, or that the real one lacks, and can choose the wrong order."], "caution": "The crystal's structure or ground state is in some doubt; see the notes after the results.", "values": {"filled_shells": {"Ag 4d": {"electrons_per_atom": 9.7, "centre_eV": -2.84, "lower_mark_eV": -4.8, "upper_mark_eV": -1.0}, "Hg 5d": {"electrons_per_atom": 9.9, "centre_eV": -6.31, "lower_mark_eV": -7.0, "upper_mark_eV": -4.5}, "Cl 3p": {"electrons_per_atom": 5.5, "centre_eV": -2.94, "lower_mark_eV": -5.0, "upper_mark_eV": -0.9}}, "states_at_the_fermi_level_per_eV_per_atom": 0.4, "mean_states_per_eV_per_atom_in_ranges_from_the_fermi_level": {"−1.5 to 0 eV": 0.71, "−0.3 to 0 eV": 0.6, "0 to 0.3 eV": 0.5, "0 to 1.5 eV": 0.1}, "shares_at_the_fermi_level_percent": {"Cl 3p": 59, "Ag 4d": 39, "the rest": 2}, "states_at_the_fermi_level_per_eV_per_atom_of_its_element": {"Ag 4d": 0.51, "Hg 5d": 0.018, "Cl 3p": 0.39}}, "structure": {"cell": {"a": 7.585, "b": 7.643, "c": 7.613, "alpha": 93.45, "beta": 118.29, "gamma": 117.98}, "sites": [["Ag", "1a", 0, 0, 0], ["Ag", "1c", 0, 0.5, 0], ["Ag", "1d", 0.5, 0, 0], ["Ag", "1e", 0.5, 0.5, 0], ["Hg", "1b", 0, 0, 0.5], ["Cl", "2i", 0.047, 0.7588, 0.7831], ["Cl", "2i", 0.0457, 0.7935, 0.2946], ["Cl", "2i", 0.4729, 0.7012, 0.2405], ["Cl", "2i", 0.491, 0.2581, 0.2064]], "relaxed_in": "r²SCAN+rVV10", "starting_structure": "a calculated one from the Alexandria database"}, "ground_state": {"method": "r²SCAN+rVV10", "program": "our DFT code", "energy_above_hull_meV_per_atom": 45, "magnetic_order": "antiferromagnetic", "kind_of_order_is_decided_in_this_method": false}, "notes_on_the_results": {"notes": ["Within 1.5 eV of the Fermi level the density of states, per eV and atom and averaged over about 0.1 eV, is highest (1.03) at −0.35 eV. It stays above half of that from −0.78 to −0.12 eV. Unaveraged, it is under 0.002, as in a gap or a very light band, from about +0.34 to +1.59 eV.", "The remaining notes are on the crystal's structure and ground state.", "The crystal's strongest bonds, judged by their lengths, formed layers before its relaxation, and now form a three-dimensional network.", "The magnetic order is undecided, since the lowest states are too close to rank with confidence."]}, "run_times": {"this_property": ["Our DFT code, r²SCAN+rVV10 single point with density of states (26 atoms, 108 k-points, 600-point k-mesh for the density of states, spin-polarised): 11 min on 16 vCPUs (Intel Xeon)."]}}